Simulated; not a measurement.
{"formula": "Ca2Mn2C3", "space_group": "C2/m", "property": "electric field gradients and quadrupole couplings", "method": {"name": "r²SCAN", "program": "dft", "known_error": "In our tests on 74 crystals, none a known magnet or with a U, 83 quadrupole couplings lay typically 10% from the measured ones, but small ones can be far off, and in four salts with nearly degenerate d orbitals Fe's Mössbauer splittings were mostly 1.6 to 3 times too large."}, "notes": ["The gradients are for atoms at rest. Vzz is the tensor's principal value of largest size. A coupling is the size of eQVzz/h, for the isotope's tabulated quadrupole moment Q (Stone, IAEA, INDC(NDS)-0833, 2021). A site's number counts its element's sites in the structure's order.", "The gradients are those of the magnetic state, whose order, uneven filling of the orbitals or slight distortion can give a site a gradient or an asymmetry that the structure's symmetry forbids. Where it makes a site's atoms differ, the largest is given. An NQR line leaves out the hyperfine field of that order, which would split it.", "The remaining notes are on the crystal's structure and ground state.", "r²SCAN can give a metal moments that are too large, or that the real one lacks, and can choose the wrong order."], "caution": "Some of these results are doubtful; see the notes after them.", "structure": {"cell": {"a": 10.203, "b": 3.454, "c": 6.326, "beta": 124.11}, "sites": [["Ca", "4i", 0.4287, 0, 0.6643], ["Mn", "4i", 0.1991, 0, 0.0815], ["C", "2a", 0, 0, 0], ["C", "4i", 0.2057, 0, 0.7774]], "relaxed_in": "r²SCAN", "starting_structure": "a calculated one from the Alexandria database"}, "values": {"sites": {"Ca": {"Vzz_1e21_V_per_m2": 2.19, "asymmetry": 0.5, "isotope": "43Ca", "quadrupole_coupling_size_MHz": 2.16, "highest_NQR_line_MHz": 0.451}, "Mn": {"Vzz_1e21_V_per_m2": 5.21, "asymmetry": 0.7, "Vzz_axis": "at 26° to its shortest bond (to C)", "isotope": "55Mn", "quadrupole_coupling_size_MHz": 41.5, "highest_NQR_line_MHz": 11.5}, "C1": {"Vzz_1e21_V_per_m2": -2.26, "asymmetry": 0.39}, "C2": {"Vzz_1e21_V_per_m2": 1.73, "asymmetry": 0.8}}}, "ground_state": {"method": "r²SCAN", "program": "dft", "energy_above_hull_meV_per_atom": 109, "magnetic_order": "antiferromagnetic"}, "notes_on_the_results": {"notes": ["By Löwdin's projections, Mn's d orbitals hold 5.74 electrons, and dxy + dx²−y² − (dxz + dyz)/2 − dz² is +0.13, with z along the axis of Vzz. These counts move charge from anions to cations, so they compare only between sites with like neighbours, and to about 0.03 electron. A positive imbalance makes Vzz more positive, but uneven p orbitals, which aren't counted, often outweigh it.", "At Ca, C1 and C2, a coarser mesh of k-points may change the gradient by up to a quarter, or by 0.04 × 10²¹ V/m² where it is small.", "Where the asymmetry is near 1, Vzz's sign and axis say little."]}, "run_times": {"this_property": ["r²SCAN single point with electric field gradients, 2 runs (14 atoms, spin-polarised): 58 s (540 k-points) and 1.8 min (1,152 k-points) on 16 vCPUs (AMD EPYC).", "r²SCAN single point (14 atoms, 540 k-points, spin-polarised): 64 s on 16 vCPUs (AMD EPYC).", "Together these used 62 vCPU-minutes."]}}